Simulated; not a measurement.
{"formula": "RhSBr", "space_group": "C2/m", "property": "relaxed structure and formation energy", "method": {"name": "r²SCAN+rVV10", "program": "dft", "known_error": "On layered crystals in our tests, it missed measured formation enthalpies by 0.08 eV per atom and volumes by 1.9% on average. Its competing phases and elements may have used any of our builds. Put on one zero, their energies agreed within 0.13 meV per atom in nine of ten, but about one magnetic run in fifty ended in another state."}, "notes": ["A learned potential took the relaxation's first steps, and DFT finished it. No distortion of lower symmetry was looked for, except any that an order of spins or orbitals brings, so the crystal may be unstable against one.", "The hull is built from a list of measured and predicted phases of these elements, in the same method. Most of those were relaxed by a learned potential and then loosely by DFT, which in a few left the potential's cell as it was.", "In our tests the cohesive energies of 22 transition metals missed by 0.4 eV per atom on average, and a compound carries its elements' errors in proportion.", "The formation energy is relative to fcc Rh, orthorhombic S₈ and solid Br₂."], "caution": "Some of these results are doubtful; see the notes after them.", "structure": {"cell": {"a": 13.204, "b": 3.447, "c": 6.362, "beta": 118.54}, "sites": [["Rh", "4i", 0.2474, 0, 0.2297], ["S", "4i", 0.3515, 0, 0.0256], ["Br", "4i", 0.1209, 0, 0.4428]], "relaxed_in": "r²SCAN+rVV10", "before_relaxation": {"source": "a calculated one from the Alexandria database", "space_group": "C2/m", "cell": {"a": 14.122, "b": 3.479, "c": 6.467, "beta": 117.12}, "sites": [["Rh", "4i", 0.2472, 0, 0.2289], ["S", "4i", 0.3429, 0, 0.019], ["Br", "4i", 0.1302, 0, 0.4512]]}}, "values": {"formation_energy_eV_per_atom": -0.583, "energy_above_hull_meV_per_atom": 27, "cohesive_energy_eV_per_atom": 4.04, "band_gap_eV": 0.89, "gap_is_direct": false, "least_direct_gap_eV": 0.92, "density_g_per_cm3": 5.61, "volume_Å3_per_atom": 21.2, "magnetic_order": "none", "dimensions_of_bonding": 2, "is_polar": false, "nearest_neighbours_Å": {"Rh–S": 2.3, "Rh–Br": 2.61}, "neighbours": {"Rh": "3 S at 2.30 Å and 3 Br (1 at 2.61 and 2 at 2.62 Å) [RhS₃Br₃ octahedron, angles 82 to 97°]", "S": "3 Rh at 2.30 Å", "Br": "3 Rh (1 at 2.61 and 2 at 2.62 Å)"}, "shortest_distances_of_other_pairs_Å": {"Rh–Rh": 3.42}, "lowest_mixture_of_other_formulas": [{"formula": "Rh2S3", "space_group": "Pbcn", "share_of_atoms": 0.556, "formation_energy_eV_per_atom": -0.647, "structure_is_from": "the Materials Project"}, {"formula": "RhBr3", "space_group": "C2/m", "share_of_atoms": 0.444, "formation_energy_eV_per_atom": -0.563, "structure_is_from": "the Materials Project"}], "energy_above_that_mixture_meV_per_atom": 27}, "notes_on_the_results": {"notes": ["Through its 3 S and 3 Br, Rh shares edges with 6 Rh.", "The strongest bonds, judged by their lengths, form layers, and the shortest contact between those is Br–Br at 3.60 Å.", "Another structure of this formula, one built by analogy with a form of MoSBr, in space group F-43m, lies 2 meV per atom below the crystal, which counts as a tie, and its volume is about 5% larger.", "No moments survive from a start with parallel spins.", "The band gap is indirect, from a point near k = (1.02, 0, −0.38) to the zone-boundary point k = (1, 0, −0.5). At their nearest, the two edges' k-points lie 0.14 Å⁻¹ apart. The least direct gap lies at the zone-boundary point k = (1, 0, −0.5). Here k is in the reciprocal axes of the conventional cell.", "In our tests on compounds of Rh, Ir, Pd, Pt or Au with oxygen or a halogen, so narrow a gap in r²SCAN+rVV10 was typically 45 to 65% narrower than HSE06's, which may itself be too wide."]}, "run_times": {"relaxation_and_ground_state": ["The learned potential PET-MAD, first guess at the structure, which DFT may not use (6 atoms): 10 s on 4 vCPUs (AMD EPYC).", "r²SCAN+rVV10 single point (6 atoms, 64 k-points, spin-polarised): 9 s on 4 vCPUs (Intel Xeon).", "r²SCAN+rVV10 relaxation, 2 runs (6 atoms, 64 k-points): 7 s (2 steps) and 24 s (9 steps) on 4 vCPUs (Intel Xeon).", "r²SCAN+rVV10 relaxation (6 atoms, 288 k-points, 5 steps): 12 s on 16 vCPUs (Intel Xeon).", "r²SCAN+rVV10 single point with band energies (6 atoms, 200 k-points, bands at 284 k-points): 10 s on 16 vCPUs (Intel Xeon).", "r²SCAN+rVV10 single point with band energies (6 atoms, 200 k-points, bands at 25 k-points): 12 s on 4 vCPUs (Intel Xeon).", "Together these used 10 vCPU-minutes."]}}